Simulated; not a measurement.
{"series": "on α-cristobalite SiO₂(101) with 4.9 single silanols per nm²: first a precursor of Al binds at O–H and loses Me as CH₄; and in this step the radical NH₂ takes a hydrogen from the grafted group's Me", "what_changes": "the rest of the precursor", "about": "These values are gathered from the members' own records, and the series may have further members that aren't given here. A pair of members is compared in the methods that have both. The methods disagree on it if two put it in opposite orders, each by more than any stated margin, and it's otherwise too close to tell if one is within that margin. Signs are counted likewise. A percentage is null where the mean size is within the margin. Agreement between methods doesn't show that they're right.", "quantities": [{"quantity": "the barrier from the lowest earlier minimum on the surface to the saddle, in eV", "methods_and_checks": ["Plane-wave PAW DFT on slabs in VASP 6.6.1, with no zero-point terms. A learned potential proposed the structures, r²SCAN+rVV10 converged them, and any other method is a single point on those. This sort of step hasn't been checked against measurements. Where 17 of our saddles' energies from the gas were set against experiments, mostly for small molecules on silicon and metals, r²SCAN+rVV10 was off by 0.38 eV on average (70% of their mean size), and too low in 16. On the same structures the error was 0.30 eV (55%) in rev-vdW-DF2, 0.28 eV (51%) in RPBE. These checks, and any counts of repeated searches, are from calculations in our DFT code, another code. On our DFT code's structures for 81 cases, VASP's barriers and energies differed from that code's by a mean 0.016 eV in r²SCAN+rVV10 (1.4% of their mean size), by 0.009 eV or less in HSE06-D3(BJ) and RPBE (under 1%), and by 0.031 eV in rev-vdW-DF2 (3%). In the 38 quickest of 64 cases that were repeated whole, r²SCAN+rVV10's values differed by a median 0.013 eV (1%). But three of those searches ended with another path or site, and had values up to fourfold, or 1.5 eV, apart. RPBE has no dispersion term, so can put a state that dispersion binds, as it does a large adsorbed molecule, far too high. The methods' agreement is therefore also counted without it."], "members": [{"member": "AlMe₂(OiPr) monomer", "note": "Its value was withheld."}, {"member": "AlMe₂Cl monomer", "note": "Its own record lists a doubt. Its radical was aimed by rule, with no wider search. It takes a hydrogen bond from an OH neither at the path's start nor at its top saddle.", "r²SCAN+rVV10": 0.27, "HSE06-D3(BJ)": 0.34, "rev-vdW-DF2": 0.13}, {"member": "AlMe₃ monomer", "note": "Its own record lists a doubt. Its radical was aimed by rule, with no wider search. It takes a hydrogen bond from an OH at the path's start and at its top saddle.", "HSE06-D3(BJ)": 0.22, "rev-vdW-DF2": 0.09, "RPBE": 0.17}]}, {"quantity": "the largest rise on the whole way from the reactants to the products, any desorption included, in eV", "methods_and_checks": ["Plane-wave PAW DFT on slabs in VASP 6.6.1, with no zero-point terms. A learned potential proposed the structures, r²SCAN+rVV10 converged them, and any other method is a single point on those. This sort of step hasn't been checked against measurements. Where 17 of our saddles' energies from the gas were set against experiments, mostly for small molecules on silicon and metals, r²SCAN+rVV10 was off by 0.38 eV on average (70% of their mean size), and too low in 16. On the same structures the error was 0.30 eV (55%) in rev-vdW-DF2, 0.28 eV (51%) in RPBE. These checks, and any counts of repeated searches, are from calculations in our DFT code, another code. On our DFT code's structures for 81 cases, VASP's barriers and energies differed from that code's by a mean 0.016 eV in r²SCAN+rVV10 (1.4% of their mean size), by 0.009 eV or less in HSE06-D3(BJ) and RPBE (under 1%), and by 0.031 eV in rev-vdW-DF2 (3%). In the 38 quickest of 64 cases that were repeated whole, r²SCAN+rVV10's values differed by a median 0.013 eV (1%). But three of those searches ended with another path or site, and had values up to fourfold, or 1.5 eV, apart. RPBE has no dispersion term, so can put a state that dispersion binds, as it does a large adsorbed molecule, far too high. The methods' agreement is therefore also counted without it."], "members": [{"member": "AlMe₂(OiPr) monomer", "note": "Its value was withheld."}, {"member": "AlMe₂Cl monomer", "note": "Its own record lists a doubt. Its radical was aimed by rule, with no wider search. It takes a hydrogen bond from an OH neither at the path's start nor at its top saddle.", "r²SCAN+rVV10": 0.27, "HSE06-D3(BJ)": 0.34, "rev-vdW-DF2": 0.13}, {"member": "AlMe₃ monomer", "note": "Its own record lists a doubt. Its radical was aimed by rule, with no wider search. It takes a hydrogen bond from an OH at the path's start and at its top saddle.", "r²SCAN+rVV10": 0.35, "HSE06-D3(BJ)": 0.34, "rev-vdW-DF2": 0.32, "RPBE": 0.17}]}, {"quantity": "the saddle's energy from the gas, in eV", "methods_and_checks": ["Plane-wave PAW DFT on slabs in VASP 6.6.1, with no zero-point terms. A learned potential proposed the structures, r²SCAN+rVV10 converged them, and any other method is a single point on those. This sort of step hasn't been checked against measurements. Where 17 of our saddles' energies from the gas were set against experiments, mostly for small molecules on silicon and metals, r²SCAN+rVV10 was off by 0.38 eV on average (70% of their mean size), and too low in 16. On the same structures the error was 0.30 eV (55%) in rev-vdW-DF2, 0.28 eV (51%) in RPBE. These checks, and any counts of repeated searches, are from calculations in our DFT code, another code. On our DFT code's structures for 81 cases, VASP's barriers and energies differed from that code's by a mean 0.016 eV in r²SCAN+rVV10 (1.4% of their mean size), by 0.009 eV or less in HSE06-D3(BJ) and RPBE (under 1%), and by 0.031 eV in rev-vdW-DF2 (3%). In the 38 quickest of 64 cases that were repeated whole, r²SCAN+rVV10's values differed by a median 0.013 eV (1%). But three of those searches ended with another path or site, and had values up to fourfold, or 1.5 eV, apart. RPBE has no dispersion term, so can put a state that dispersion binds, as it does a large adsorbed molecule, far too high. The methods' agreement is therefore also counted without it."], "members": [{"member": "AlMe₂(OiPr) monomer", "note": "Its own record lists a doubt. Its radical was aimed by rule, with no wider search. It takes a hydrogen bond from an OH neither at the path's start nor at its top saddle. Its adsorption energy and barrier count from a deeper well that another case found, whereas most aimed steps' count from their own path's start.", "r²SCAN+rVV10": 0.12, "rev-vdW-DF2": -0.01, "RPBE": 0.2}, {"member": "AlMe₂Cl monomer", "note": "Its own record lists a doubt. Its radical was aimed by rule, with no wider search. It takes a hydrogen bond from an OH neither at the path's start nor at its top saddle.", "r²SCAN+rVV10": 0.16, "HSE06-D3(BJ)": 0.22, "rev-vdW-DF2": 0.03, "RPBE": 0.2}, {"member": "AlMe₃ monomer", "note": "Its own record lists a doubt. Its radical was aimed by rule, with no wider search. It takes a hydrogen bond from an OH at the path's start and at its top saddle.", "HSE06-D3(BJ)": -0.1, "rev-vdW-DF2": -0.35, "RPBE": -0.01}]}, {"quantity": "the adsorption energy, in eV", "methods_and_checks": ["Plane-wave PAW DFT on slabs in VASP 6.6.1, with no zero-point terms. A learned potential proposed the structures, r²SCAN+rVV10 converged them, and any other method is a single point on those. This sort of step hasn't been checked against measurements. Where 17 of our saddles' energies from the gas were set against experiments, mostly for small molecules on silicon and metals, r²SCAN+rVV10 was off by 0.38 eV on average (70% of their mean size), and too low in 16. On the same structures the error was 0.30 eV (55%) in rev-vdW-DF2, 0.28 eV (51%) in RPBE. These checks, and any counts of repeated searches, are from calculations in our DFT code, another code. On our DFT code's structures for 81 cases, VASP's barriers and energies differed from that code's by a mean 0.016 eV in r²SCAN+rVV10 (1.4% of their mean size), by 0.009 eV or less in HSE06-D3(BJ) and RPBE (under 1%), and by 0.031 eV in rev-vdW-DF2 (3%). In the 38 quickest of 64 cases that were repeated whole, r²SCAN+rVV10's values differed by a median 0.013 eV (1%). But three of those searches ended with another path or site, and had values up to fourfold, or 1.5 eV, apart. RPBE has no dispersion term, so can put a state that dispersion binds, as it does a large adsorbed molecule, far too high. The methods' agreement is therefore also counted without it."], "members": [{"member": "AlMe₂(OiPr) monomer", "note": "Its own record lists a doubt. Its radical was aimed by rule, with no wider search. It takes a hydrogen bond from an OH neither at the path's start nor at its top saddle. Its adsorption energy and barrier count from a deeper well that another case found, whereas most aimed steps' count from their own path's start.", "r²SCAN+rVV10": -0.82, "HSE06-D3(BJ)": -0.75, "rev-vdW-DF2": -0.77, "RPBE": -0.39}, {"member": "AlMe₂Cl monomer", "note": "Its own record lists a doubt. Its radical was aimed by rule, with no wider search. It takes a hydrogen bond from an OH neither at the path's start nor at its top saddle.", "r²SCAN+rVV10": -0.11, "HSE06-D3(BJ)": -0.12, "rev-vdW-DF2": -0.1, "RPBE": 0.0}, {"member": "AlMe₃ monomer", "note": "Its own record lists a doubt. Its radical was aimed by rule, with no wider search. It takes a hydrogen bond from an OH at the path's start and at its top saddle.", "HSE06-D3(BJ)": -0.32, "rev-vdW-DF2": -0.43, "RPBE": -0.18}]}, {"quantity": "the reaction energy, in eV", "methods_and_checks": ["Plane-wave PAW DFT on slabs in VASP 6.6.1, with no zero-point terms. A learned potential proposed the structures, r²SCAN+rVV10 converged them, and any other method is a single point on those. This sort of step hasn't been checked against measurements. Where 17 of our saddles' energies from the gas were set against experiments, mostly for small molecules on silicon and metals, r²SCAN+rVV10 was off by 0.38 eV on average (70% of their mean size), and too low in 16. On the same structures the error was 0.30 eV (55%) in rev-vdW-DF2, 0.28 eV (51%) in RPBE. These checks, and any counts of repeated searches, are from calculations in our DFT code, another code. On our DFT code's structures for 81 cases, VASP's barriers and energies differed from that code's by a mean 0.016 eV in r²SCAN+rVV10 (1.4% of their mean size), by 0.009 eV or less in HSE06-D3(BJ) and RPBE (under 1%), and by 0.031 eV in rev-vdW-DF2 (3%). In the 38 quickest of 64 cases that were repeated whole, r²SCAN+rVV10's values differed by a median 0.013 eV (1%). But three of those searches ended with another path or site, and had values up to fourfold, or 1.5 eV, apart. RPBE has no dispersion term, so can put a state that dispersion binds, as it does a large adsorbed molecule, far too high. The methods' agreement is therefore also counted without it."], "members": [{"member": "AlMe₂(OiPr) monomer", "note": "Its own record lists a doubt. Its radical was aimed by rule, with no wider search. It takes a hydrogen bond from an OH neither at the path's start nor at its top saddle. Its adsorption energy and barrier count from a deeper well that another case found, whereas most aimed steps' count from their own path's start.", "r²SCAN+rVV10": -0.35, "HSE06-D3(BJ)": -0.34, "rev-vdW-DF2": -0.37, "RPBE": -0.35}, {"member": "AlMe₂Cl monomer", "note": "Its own record lists a doubt. Its radical was aimed by rule, with no wider search. It takes a hydrogen bond from an OH neither at the path's start nor at its top saddle.", "r²SCAN+rVV10": -0.34, "HSE06-D3(BJ)": -0.34, "rev-vdW-DF2": -0.36, "RPBE": -0.35}, {"member": "AlMe₃ monomer", "note": "Its own record lists a doubt. Its radical was aimed by rule, with no wider search. It takes a hydrogen bond from an OH at the path's start and at its top saddle.", "r²SCAN+rVV10": -0.43, "HSE06-D3(BJ)": -0.43, "rev-vdW-DF2": -0.48, "RPBE": -0.48}], "agreement": {"margin": 0.03, "all methods but RPBE": {"on_each_member's_sign": {"agree": 3, "disagree": 0}, "on_each_pair's_order": {"agree": 2, "disagree": 0, "too_close_to_tell": 1}}, "all methods": {"on_each_member's_sign": {"agree": 3, "disagree": 0}, "on_each_pair's_order": {"agree": 2, "disagree": 0, "too_close_to_tell": 1}}, "HSE06-D3(BJ) against r²SCAN+rVV10": {"on_each_member's_sign": {"agree": 3, "disagree": 0}, "on_each_pair's_order": {"agree": 2, "disagree": 0, "too_close_to_tell": 1}, "mean_difference": 0.00333, "mean_absolute_difference_as_percent_of_the_mean_size": 0.9, "mean_absolute_difference_in_changes_between_members_as_percent_of_their_mean_size": 11.1}, "rev-vdW-DF2 against r²SCAN+rVV10": {"on_each_member's_sign": {"agree": 3, "disagree": 0}, "on_each_pair's_order": {"agree": 2, "disagree": 0, "too_close_to_tell": 1}, "mean_difference": -0.03, "mean_absolute_difference_as_percent_of_the_mean_size": 8.0, "mean_absolute_difference_in_changes_between_members_as_percent_of_their_mean_size": 33.3}, "RPBE against r²SCAN+rVV10": {"on_each_member's_sign": {"agree": 3, "disagree": 0}, "on_each_pair's_order": {"agree": 2, "disagree": 0, "too_close_to_tell": 1}, "mean_difference": -0.02, "mean_absolute_difference_as_percent_of_the_mean_size": 5.4, "mean_absolute_difference_in_changes_between_members_as_percent_of_their_mean_size": 55.6}}}]}